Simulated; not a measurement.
{"formula": "Y3Cu4Sn4", "space_group": "Immm", "property": "surface energy and work function", "of": {"face": "(1 0 0)", "termination": "Y3Cu4Sn4, with Y3Cu4Sn4 at 2.23 Å beneath it as cut"}, "method": {"name": "r²SCAN on a slab", "program": "dft", "known_error": "In our r²SCAN tests, work functions were 0.2 eV too low on average and up to 0.7 (37 faces of 16 crystals), and five elements' mean surface energies within 21% of measurement; compounds' are untested."}, "notes": ["The surface stress is rough: in our test on one face of a metal, it went from 0.8 to 1.9 N/m with the mesh and the thickness.", "The cut breaks 15.7 Y–Sn (3.04 to 3.26 Å), 7.9 Cu–Sn (2.66 Å) and 7.9 Y–Cu (3.16 Å) bonds per nm², for the two new faces together.", "The slab is bare and stoichiometric. A learned potential (PET-OMat) chose its cut and starting positions, from which r²SCAN relaxed it. A reconstruction may have been missed, and no other thickness was tried.", "The values leave out spin–orbit coupling."], "structure": {"cell": {"a": 4.453, "b": 6.932, "c": 14.66}, "sites": [["Y", "2a", 0, 0, 0], ["Y", "4j", 0.5, 0, 0.3683], ["Cu", "8l", 0, 0.314, 0.3297], ["Sn", "4h", 0, 0.2023, 0.5], ["Sn", "4i", 0, 0, 0.2166]], "relaxed_in": "r²SCAN", "starting_structure": "a calculated one from the Materials Project", "slab": {"atoms": 55, "thickness_A": 11.1, "surface_cell": {"a": 6.93, "b": 14.66, "gamma": 90.0}}}, "values": {"surface_energy_J_per_m2": 1.38, "work_function_eV": 4.07, "tensile_surface_stress_averaged_over_directions_N_per_m": 1.7, "outer_atoms_move_out_from_slab_middle_A": {"Y": {"least": -0.1, "greatest": 0.02}, "Cu": -0.25, "Sn": 0.23}}, "ground_state": {"method": "r²SCAN", "program": "dft", "energy_above_hull_meV_per_atom": 0, "magnetic_order": "none"}, "run_times": {"this_property": ["The learned potential PET-OMat, first guess at the structure, which DFT may not use (11 atoms): 7 s on 4 vCPUs (AMD EPYC).", "The learned potential PET-OMat, screening and relaxations of candidate slabs, 3 runs (at most 112 atoms): from 61 s (1 face) to 7.6 min (13 faces) on 16 vCPUs (AMD EPYC), summing to 9.8 min.", "r²SCAN relaxation in a fixed cell, 4 runs (cell with vacuum): from 44 s (22 atoms, 45 k-points, 6 steps) to 1.8 min (44 atoms, 30 k-points, 6 steps) on 16 vCPUs (AMD EPYC), summing to 4.5 min.", "r²SCAN single point, 8 runs: from 40 s (11 atoms, 936 k-points) to 1.8 min (44 atoms, 56 k-points, cell with vacuum) on 16 vCPUs (AMD EPYC), summing to 7.9 min.", "Together these used 5.9 vCPU-hours.", "These runs were for 4 cuts of its faces together."]}}